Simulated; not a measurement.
{"formula": "C5H3ClCuN2O2", "space_group": "Pc", "property": "electric field gradients and quadrupole couplings", "method": {"name": "r²SCAN+rVV10", "program": "dft", "known_error": "In our tests on 74 crystals, none a known magnet or with a U, 83 quadrupole couplings lay typically 10% from the measured ones, but small ones can be far off, and in four salts with nearly degenerate d orbitals Fe's Mössbauer splittings were mostly 1.6 to 3 times too large."}, "notes": ["The gradients are for atoms at rest. Vzz is the tensor's principal value of largest size. A coupling is the size of eQVzz/h, for the isotope's tabulated quadrupole moment Q (Stone, IAEA, INDC(NDS)-0833, 2021). A site's number counts its element's sites in the structure's order.", "The gradients are those of the magnetic state, whose order, uneven filling of the orbitals or slight distortion can give a site a gradient or an asymmetry that the structure's symmetry forbids. Where it makes a site's atoms differ, the largest is given. An NQR line leaves out the hyperfine field of that order, which would split it.", "Our tests had no ²H, and no ¹⁴N in a molecule. Where water or a CH₃, NH₃ or NH₄ group turns, a measured coupling is an average, and can be far smaller.", "The remaining notes are on the crystal's structure and ground state.", "Another structure of this formula may hold other molecules, as an isomer does, and then isn't a form of the same compound.", "r²SCAN binds monovalent Cu in oxides too weakly against divalent Cu and the metal, by about 0.1 eV for each Cu atom in our test against measurement. So it makes Cu₂O unstable against CuO and Cu, though the real one is stable. r²SCAN binds monovalent Cu in halides too weakly against divalent Cu and the metal, by 0.3 to 0.5 eV for each Cu atom in our tests against measurement. So it makes the real CuCl, CuBr and CuI unstable, and halides with less Cu too stable.", "Without a U, the gap in r²SCAN+rVV10 of a compound with moments on an open d shell can be several times too narrow.", "r²SCAN+rVV10 can choose the wrong magnetic order, or give one to a crystal that really has none."], "caution": "Some of these results are doubtful; see the notes after them.", "structure": {"cell": {"a": 6.897, "b": 10.375, "c": 9.583, "beta": 107.2}, "sites": [["Cu", "2a", 0, 0.2078, 0], ["Cu", "2a", 0.4452, 0.2798, 0.4653], ["C", "2a", 0.0453, 0.2732, 0.7296], ["C", "2a", 0.1249, 0.2929, 0.6149], ["C", "2a", 0.33, 0.1624, 0.8559], ["C", "2a", 0.4089, 0.1804, 0.739], ["C", "2a", 0.6079, 0.3711, 0.2204], ["C", "2a", 0.6921, 0.0766, 0.4354], ["C", "2a", 0.7117, 0.1755, 0.327], ["C", "2a", 0.7265, 0.3507, 0.1271], ["C", "2a", 0.8307, 0.1558, 0.2361], ["C", "2a", 0.8438, 0.3241, 0.7316], ["O", "2a", 0.5815, 0.1102, 0.5149], ["O", "2a", 0.7285, 0.3726, 0.6197], ["O", "2a", 0.7776, 0.0287, 0.9391], ["O", "2a", 0.8057, 0.3118, 0.8535], ["N", "2a", 0.1492, 0.2095, 0.8503], ["N", "2a", 0.3082, 0.2468, 0.6205], ["N", "2a", 0.6021, 0.2831, 0.3196], ["N", "2a", 0.8382, 0.2443, 0.1367], ["H", "2a", 0.0448, 0.3491, 0.5202], ["H", "2a", 0.4117, 0.1087, 0.9523], ["H", "2a", 0.5536, 0.1397, 0.7419], ["H", "2a", 0.5173, 0.4572, 0.2135], ["H", "2a", 0.7295, 0.4204, 0.0443], ["H", "2a", 0.9195, 0.069, 0.2427], ["Cl", "2a", 0.2389, 0.0991, 0.1644], ["Cl", "2a", 0.2608, 0.4553, 0.3769]], "relaxed_in": "r²SCAN+rVV10", "starting_structure": "a measured one from the Crystallography Open Database"}, "values": {"sites": {"Cu1": {"Vzz_1e21_V_per_m2": -7.96, "asymmetry": 0.08, "Vzz_axis": "at 87° to its shortest bond (to O)", "isotope": "63Cu", "quadrupole_coupling_size_MHz": 42.3, "highest_NQR_line_MHz": 21.2}, "Cu2": {"Vzz_1e21_V_per_m2": -10.5, "asymmetry": 0.11, "Vzz_axis": "at 87° to its shortest bond (to O)", "isotope": "63Cu", "quadrupole_coupling_size_MHz": 55.7, "highest_NQR_line_MHz": 27.9}, "C1": {"Vzz_1e21_V_per_m2": 2.34, "asymmetry": 0.99}, "C2": {"Vzz_1e21_V_per_m2": 3.38, "asymmetry": 0.87}, "C3": {"Vzz_1e21_V_per_m2": 3.36, "asymmetry": 0.88}, "C4": {"Vzz_1e21_V_per_m2": 3.82, "asymmetry": 0.84}, "C5": {"Vzz_1e21_V_per_m2": 3.34, "asymmetry": 0.9}, "C6": {"Vzz_1e21_V_per_m2": 3.3, "asymmetry": 0.28}, "C7": {"Vzz_1e21_V_per_m2": 2.39, "asymmetry": 0.99}, "C8": {"Vzz_1e21_V_per_m2": 3.63, "asymmetry": 0.87}, "C9": {"Vzz_1e21_V_per_m2": 3.49, "asymmetry": 0.88}, "C10": {"Vzz_1e21_V_per_m2": 3.31, "asymmetry": 0.33}, "O1": {"Vzz_1e21_V_per_m2": 9.81, "asymmetry": 0.84, "isotope": "17O", "quadrupole_coupling_size_MHz": 6.07, "highest_NQR_line_MHz": 1.65}, "O2": {"Vzz_1e21_V_per_m2": -14.2, "asymmetry": 0.31, "isotope": "17O", "quadrupole_coupling_size_MHz": 8.79, "highest_NQR_line_MHz": 2.59}, "O3": {"Vzz_1e21_V_per_m2": -14.2, "asymmetry": 0.36, "isotope": "17O", "quadrupole_coupling_size_MHz": 8.81, "highest_NQR_line_MHz": 2.58}, "O4": {"Vzz_1e21_V_per_m2": 9.75, "asymmetry": 0.85, "isotope": "17O", "quadrupole_coupling_size_MHz": 6.03, "highest_NQR_line_MHz": 1.64}, "N1": {"Vzz_1e21_V_per_m2": -6.39, "asymmetry": 0.46, "isotope": "14N", "quadrupole_coupling_size_MHz": 3.16, "highest_NQR_line_MHz": 2.73}, "N2": {"Vzz_1e21_V_per_m2": -6.38, "asymmetry": 0.39, "isotope": "14N", "quadrupole_coupling_size_MHz": 3.16, "highest_NQR_line_MHz": 2.68}, "N3": {"Vzz_1e21_V_per_m2": -6.78, "asymmetry": 0.49, "isotope": "14N", "quadrupole_coupling_size_MHz": 3.35, "highest_NQR_line_MHz": 2.92}, "N4": {"Vzz_1e21_V_per_m2": -6.58, "asymmetry": 0.44, "isotope": "14N", "quadrupole_coupling_size_MHz": 3.25, "highest_NQR_line_MHz": 2.8}, "H1": {"Vzz_1e21_V_per_m2": 2.76, "asymmetry": 0.05, "isotope": "2H", "quadrupole_coupling_size_MHz": 0.19, "highest_NQR_line_MHz": 0.145}, "H2": {"Vzz_1e21_V_per_m2": 2.7, "asymmetry": 0.05, "isotope": "2H", "quadrupole_coupling_size_MHz": 0.186, "highest_NQR_line_MHz": 0.142}, "H3": {"Vzz_1e21_V_per_m2": 2.79, "asymmetry": 0.07, "isotope": "2H", "quadrupole_coupling_size_MHz": 0.193, "highest_NQR_line_MHz": 0.148}, "H4": {"Vzz_1e21_V_per_m2": 2.76, "asymmetry": 0.05, "isotope": "2H", "quadrupole_coupling_size_MHz": 0.191, "highest_NQR_line_MHz": 0.146}, "H5": {"Vzz_1e21_V_per_m2": 2.79, "asymmetry": 0.07, "isotope": "2H", "quadrupole_coupling_size_MHz": 0.193, "highest_NQR_line_MHz": 0.148}, "H6": {"Vzz_1e21_V_per_m2": 2.79, "asymmetry": 0.06, "isotope": "2H", "quadrupole_coupling_size_MHz": 0.193, "highest_NQR_line_MHz": 0.147}, "Cl1": {"Vzz_1e21_V_per_m2": 13.6, "asymmetry": 0.13, "isotope": "35Cl", "quadrupole_coupling_size_MHz": 26.8, "highest_NQR_line_MHz": 13.5}, "Cl2": {"Vzz_1e21_V_per_m2": 13.4, "asymmetry": 0.16, "isotope": "35Cl", "quadrupole_coupling_size_MHz": 26.5, "highest_NQR_line_MHz": 13.3}}}, "ground_state": {"method": "r²SCAN+rVV10", "program": "dft", "energy_above_hull_meV_per_atom": 222, "magnetic_order": "antiferromagnetic", "kind_of_order_is_decided_in_this_method": false}, "notes_on_the_results": {"notes": ["By Löwdin's projections, Cu1's d orbitals hold 9.33 electrons, and dxy + dx²−y² − (dxz + dyz)/2 − dz² is −0.54, with z along the axis of Vzz; Cu2's d orbitals hold 9.32 electrons, and dxy + dx²−y² − (dxz + dyz)/2 − dz² is −0.54, with z along the axis of Vzz. These counts move charge from anions to cations, so they compare only between sites with like neighbours, and to about 0.03 electron. A positive imbalance makes Vzz more positive, but uneven p orbitals, which aren't counted, often outweigh it.", "Where the asymmetry is near 1, Vzz's sign and axis say little.", "The remaining notes are on the crystal's structure and ground state.", "Another structure of this formula, a measured one (COD 4305661) in space group Pbcm, lies 22 meV per atom below the crystal.", "The magnetic order is undecided, since the lowest states are too close to rank with confidence.", "The gap depends on the order: in r²SCAN+rVV10 and on the same k-points, another state, with a net moment of 0.5 μB per formula unit, has a gap that is 0.06 eV narrower."]}, "run_times": {"this_property": ["r²SCAN+rVV10 single point with electric field gradients (56 atoms, 60 k-points, spin-polarised): 3.4 min on 16 vCPUs (AMD EPYC).", "r²SCAN+rVV10 single point (56 atoms, 60 k-points, spin-polarised): 5.1 min on 16 vCPUs (AMD EPYC).", "Together these used 2.3 vCPU-hours."]}}